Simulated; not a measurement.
{"fragment": "N2", "formula": "N2", "face": "C49-TiSi₂(021)", "about": "Part of a network of reactions for the thermal atomic layer deposition of TiSi2 on itself. The slab was cut from the crystal at rev-vdW-DF2's lattice (a = 3.537, b = 13.585, c = 3.572 Å), and is 8.6 Å thick, with its lowest 56% of atoms held and Si outermost. In rev-vdW-DF2 it had the lowest surface energy, by only 0.1%, of 34 endings of 9 low-index faces that aren't polar, each in its smallest cell, at chemical potentials midway between those of the film's equilibria with its two neighbouring solids. In rev-vdW-DF2's tests of this slab with Cl, CO and an adatom, a finer k-mesh than the energies' moved an energy of adsorption by up to 0.010 eV (0.7%), a wider cell (where the site was the same) by 0.01 eV (0.8%), and more held layers by 0.04 eV (3.3%), where the percentages are of those energies' mean size. By rev-vdW-DF2's static energies this ending would take up more Si even at the film's Si-poor limit, so a lone fragment here binds to a face that would probably be partly covered. The solid TiSi2 of a cycle's reactions is the usual form, against which this one's static energy is -0.015 eV an atom in rev-vdW-DF2. The film is taken to be this form of the crystal, though it may grow in another, or be amorphous.", "method": "Plane-wave PAW DFT. rev-vdW-DF2 made the structures and vibrations, from starts that learned potentials proposed, and r²SCAN+rVV10, optB88-vdW and RPBE are single points on those structures. optB88-vdW is close kin to rev-vdW-DF2, so their agreement shows little, and RPBE has no dispersion, so it binds large fragments too weakly. A star marks what is adsorbed. Each fragment is alone in its cell on a clean face, where a film that grows is crowded and rough. Energies are electronic, with no zero-point energy unless they say so. The slab is Ti30Si60, with its lowest 50 atoms held, in a cell of 1.36 nm² by 25 Å, with a dipole correction. Its k-mesh is 2×2 shifted for structures and 3×3 for energies, which are extrapolated from a Gaussian smearing of 0.2 eV. Each energy had a search for lower electronic states. rev-vdW-DF2's also tested for a magnet, and the other methods have spin only where it found one. Free molecules and solids were relaxed in rev-vdW-DF2 too, in cells and meshes of their own, and each method has one cutoff for them and the slab. Atoms count as bonded within 1.22 times the sum of their covalent radii plus 0.1 Å, and hollows of different stacking aren't told apart. Wavenumbers are with the slab held still, so by the reduced mass the stretch of a bond to one of its atoms is too low, by up to about half where that atom is much the lighter.", "search": "The learned potential PET-MAD relaxed 40 starts, which were made by docking it at random sites. It then tried 16 changes to the lowest. Another learned potential relaxed 48 more starts. DFT relaxed 6 of the proposed structures. Its state came from none of those searches' starts, but from a second search or a saddle's descent.", "known_errors": ["Against 9 binding energies of H, O and small molecules on Ru, Rh and Ir, derived from measurements, the mean absolute error was 0.33 eV (29% of the mean size) in rev-vdW-DF2, 0.49 (43%) in r²SCAN+rVV10, 0.33 (29%) in optB88-vdW and 0.29 (25%) in RPBE. In rev-vdW-DF2, all of them were too strong. RPBE's error is mostly that of NH₃ and two alkanes, which it binds too weakly or not at all. In rev-vdW-DF2, 7 differences between them of over 0.2 eV (0.61 on average) were 25% off, and 100% had the right sign. So rev-vdW-DF2 missed our pass mark (0.2 eV and 25%, with differences under 50% off and 85% right in sign). Trends between faces are barely tested. No measured case had a halogen, a precursor or a large ligand, or was on Mo or a compound.", "A random 75 early fragments were searched again, about three times as hard and from another seed. In rev-vdW-DF2 that found a state over 0.1 eV lower (3% of a mean formation energy) in 6 of them, by at most 0.8 eV. The larger ones among them had had about 50 to 65 starts on PET-MAD, where later ones have 112."], "adsorption_energy_eV": {"reaction": "N2(g) → N2*", "rev-vdW-DF2": -0.41, "r²SCAN+rVV10": -0.36, "optB88-vdW": -0.33, "RPBE": 0.46, "range": "0.87 eV, 223% of their mean size (0.08 eV without RPBE)", "signs": "differ, but only by RPBE's"}, "formation_energy_eV": {"reaction": "2 NH3(g) → N2* + 3 H2(g)", "rev-vdW-DF2": 1.28, "r²SCAN+rVV10": 1.62, "optB88-vdW": 1.21, "RPBE": 2.07, "range": "0.86 eV, 56% of their mean size (0.41 eV without RPBE)", "signs": "agree"}, "desorption": {"about": "Whole, by detailed balance with an ideal gas, assuming that every collision sticks with no barrier, on 15 sites a nm². It may react sooner. The adsorbate's atoms vibrate harmonically on a rigid slab, with imaginary modes and those under 50 cm⁻¹ raised to that, which understates the entropy of what is loosely bound.", "°C": [200, 300, 400], "rev-vdW-DF2_zero_point_change_on_adsorbing_eV": 0.05, "unbound_at_this_structure_or_too_weakly_bound_for_a_rate_in": ["rev-vdW-DF2", "r²SCAN+rVV10", "optB88-vdW", "RPBE"]}, "in_rev-vdW-DF2": {"bonded": "N to 2 Si and 1 Ti (×2)", "bonds_to_the_slab_Å": {"N1–Si(s)": [1.89, 1.91], "N1–Ti(s)": [2.11], "N2–Si(s)": [1.89, 1.91], "N2–Ti(s)": [2.11]}, "own_bonds_Å": {"N1–N2": 1.44}, "bader_charge_e": -2.61, "bader_charges_e": {"N1": -1.3, "N2": -1.3}, "work_function_eV": {"clean": 4.95, "with_it": 4.89}, "d_band_centre_of_the_bonded_atoms_when_clean_eV": 1.01, "largest_move_of_a_slab_atom_Å": 0.29, "wavenumbers_cm-1": "401 413 452 498 705 719", "poses_and_their_eV_above_it_on_the_structures_mesh": [["N to 2 Si and 1 Ti (×2)", 0.0], ["N to 1 Ti", 0.17], ["N to 2 Si and 1 Ti (×2)", 0.19], ["N to 1 Si and 1 Ti; N to 1 Si and 2 Ti", 0.28], ["no bond to the slab", 0.33]], "structure_Å": "N1 0.00 0.00 0.46; N2 -1.08 0.94 0.46; Ti(s) -0.73 0.25 -1.51; Si(s) 1.72 0.36 -0.21; Si(s) -0.42 -1.84 0.11; Si(s) -0.97 2.70 -0.21; Si(s) -2.84 0.27 0.11"}, "run_times": ["a search for a fragment's poses with the learned potential PET-MAD (92 atoms): 240 s on 16 vCPUs (Intel Xeon).", "relaxations with a learned potential, and not DFT (92 atoms): 5 s on one shared H100.", "rev-vdW-DF2 relaxation of a slab, 7 runs (90 to 92 atoms): 52 to 287 s each on 16 vCPUs (AMD EPYC, Intel Xeon).", "rev-vdW-DF2 single point on a slab, with a search for lower electronic states, 3 runs (90 to 92 atoms): 31 to 349 s each on 16 vCPUs (AMD EPYC, Intel Xeon).", "r²SCAN+rVV10 single point on a slab, with a search for lower electronic states, 2 runs (90 to 92 atoms): 119 to 129 s each on 16 vCPUs (AMD EPYC).", "optB88-vdW single point on a slab, with a search for lower electronic states, 2 runs (90 to 92 atoms): 33 to 56 s each on 16 vCPUs (AMD EPYC).", "RPBE single point on a slab, with a search for lower electronic states, 2 runs (90 to 92 atoms): 44 to 83 s each on 16 vCPUs (AMD EPYC, Intel Xeon).", "rev-vdW-DF2 force constants of an adsorbate by finite differences in the DFT code (92 atoms): 299 s on 16 vCPUs (AMD EPYC)."]}